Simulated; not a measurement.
{"series": "Permittivity and gap: rutile TiO₂ with n times 1 Nd for Ti and 1 Ta for Ti, in the lowest arrangement found, stress-free", "what_changes": "the share", "about": "These values are gathered from the members' own records, and the series may have further members that aren't given here. A pair of members is compared in the methods that have both. The methods disagree on it if two put it in opposite orders, each by more than any stated margin, and it's otherwise too close to tell if one is within that margin. Signs are counted likewise. A percentage is null where the mean size is within the margin. Agreement between methods doesn't show that they're right.", "quantities": [{"quantity": "1000 over the mean static permittivity", "methods_and_checks": [{"for": ["n = 0"], "about": "DFT in VASP at 0 K, in small ordered cells, from structures that the learned potential PET-MAD proposed. Each functional has its own relaxations. A ferroelectric cell's permittivity is that of one frozen domain. So a dopant or strain that makes it more polar can lower it here, and yet raise it at room temperature, by bringing the Curie point nearer. No such permittivity has a check against measurements. Of the checks against measurements that bear on such cells, r²SCAN+rVV10 passed 1 and missed 2, as the members' records say. Undoped rutile TiO₂ is much too soft here. Its permittivity in r²SCAN+rVV10 is about 270 along a and 440 along c, against a measured 90 and 167 at room temperature, and 115 and 251 at 4 K (Samara and Peercy). So it probably turns polar too readily with strain or dopants. In PBEsol even the stress-free crystal distorts, by its vibration at (½, ½, ¼), which the real one doesn't."}, {"for": ["n = 1 in 16 formula units, Ti₁₄NdTaO₃₂", "n = 1 in 8 formula units, Ti₆NdTaO₁₆"], "about": "DFT in VASP at 0 K, in small ordered cells, from structures that the learned potential PET-MAD proposed. Each functional has its own relaxations. A ferroelectric cell's permittivity is that of one frozen domain. So a dopant or strain that makes it more polar can lower it here, and yet raise it at room temperature, by bringing the Curie point nearer. No such permittivity has a check against measurements. Of the checks against measurements that bear on such cells, r²SCAN+rVV10 passed 1 and missed 3, as the members' records say. It missed the check of changes with doping and alloying. A doped cell is one arrangement in one shape of cell, either of which can decide the sign of a change. Undoped rutile TiO₂ is much too soft here. Its permittivity in r²SCAN+rVV10 is about 270 along a and 440 along c, against a measured 90 and 167 at room temperature, and 115 and 251 at 4 K (Samara and Peercy). So it probably turns polar too readily with strain or dopants. In PBEsol even the stress-free crystal distorts, by its vibration at (½, ½, ¼), which the real one doesn't."}], "members": [{"member": "n = 0", "note": "Its own record lists a doubt.", "r²SCAN+rVV10": 3.1, "PBEsol": 2.1, "LDA": 4.1}, {"member": "n = 1 in 16 formula units, Ti₁₄NdTaO₃₂", "note": "By formal charges, its ions' shifts give a polarisation in µC/cm² of 13 in r²SCAN+rVV10, 16.9 in PBEsol and 10.4 in the LDA. Its own record lists a doubt.", "r²SCAN+rVV10": 4.8, "PBEsol": 5.2, "LDA": 3.6}, {"member": "n = 1 in 8 formula units, Ti₆NdTaO₁₆", "note": "As the cell repeats, its added Nd and Ta atoms form endless rows of sites under 4.7 Å apart. By formal charges, its ions' shifts give a polarisation in µC/cm² of 11.5 in r²SCAN+rVV10, 20.4 in PBEsol and 11.9 in the LDA. The rutile cell ends in another form in PBEsol than in r²SCAN+rVV10 and the LDA, so their values are for different structures, in which some distances differ by about 0.6 Å or more, even at one volume. Its own record lists a doubt.", "r²SCAN+rVV10": 14.1, "PBEsol": 26.9, "LDA": 9.6}], "agreement": {"margin": 0.3, "all methods": {"on_each_member's_sign": {"agree": 3, "disagree": 0}, "on_each_pair's_order": {"agree": 2, "disagree": 1}}, "PBEsol against r²SCAN+rVV10": {"on_each_member's_sign": {"agree": 3, "disagree": 0}, "on_each_pair's_order": {"agree": 3, "disagree": 0}, "mean_difference": 4.07, "mean_absolute_difference_as_percent_of_the_mean_size": 64.5, "mean_absolute_difference_in_changes_between_members_as_percent_of_their_mean_size": 125.5}, "LDA against r²SCAN+rVV10": {"on_each_member's_sign": {"agree": 3, "disagree": 0}, "on_each_pair's_order": {"agree": 2, "disagree": 1}, "mean_difference": -1.57, "mean_absolute_difference_as_percent_of_the_mean_size": 30.5, "mean_absolute_difference_in_changes_between_members_as_percent_of_their_mean_size": 50.0}}}, {"quantity": "the permittivity between fields of ±1 MV/cm along the most polarisable axis", "methods_and_checks": [{"for": ["n = 0"], "about": "DFT in VASP at 0 K, in small ordered cells, from structures that the learned potential PET-MAD proposed. Each functional has its own relaxations. Of the checks against measurements that bear on such cells, r²SCAN+rVV10 passed none and missed 1, as the members' records say."}, {"for": ["n = 1 in 16 formula units, Ti₁₄NdTaO₃₂", "n = 1 in 8 formula units, Ti₆NdTaO₁₆"], "about": "DFT in VASP at 0 K, in small ordered cells, from structures that the learned potential PET-MAD proposed. Each functional has its own relaxations. Of the checks against measurements that bear on such cells, r²SCAN+rVV10 passed none and missed 1, as the members' records say. A doped cell is one arrangement in one shape of cell, either of which can decide the sign of a change."}], "members": [{"member": "n = 0", "note": "Its own record lists a doubt.", "r²SCAN+rVV10": 304.0, "PBEsol": 415.0, "LDA": 272.0}, {"member": "n = 1 in 16 formula units, Ti₁₄NdTaO₃₂", "note": "Its own record lists a doubt.", "r²SCAN+rVV10": 225.0, "PBEsol": 252.0, "LDA": 188.0}, {"member": "n = 1 in 8 formula units, Ti₆NdTaO₁₆", "note": "As the cell repeats, its added Nd and Ta atoms form endless rows of sites under 4.7 Å apart. The rutile cell ends in another form in PBEsol than in r²SCAN+rVV10 and the LDA, so their values are for different structures, in which some distances differ by about 0.6 Å or more, even at one volume. Its own record lists a doubt.", "r²SCAN+rVV10": 89.1, "PBEsol": 49.2, "LDA": 111.0}], "agreement": {"margin": 8.2, "all methods": {"on_each_member's_sign": {"agree": 3, "disagree": 0}, "on_each_pair's_order": {"agree": 3, "disagree": 0}}, "PBEsol against r²SCAN+rVV10": {"on_each_member's_sign": {"agree": 3, "disagree": 0}, "on_each_pair's_order": {"agree": 3, "disagree": 0}, "mean_difference": 32.7, "mean_absolute_difference_as_percent_of_the_mean_size": 28.8, "mean_absolute_difference_in_changes_between_members_as_percent_of_their_mean_size": 70.2}, "LDA against r²SCAN+rVV10": {"on_each_member's_sign": {"agree": 3, "disagree": 0}, "on_each_pair's_order": {"agree": 3, "disagree": 0}, "mean_difference": -15.7, "mean_absolute_difference_as_percent_of_the_mean_size": 14.7, "mean_absolute_difference_in_changes_between_members_as_percent_of_their_mean_size": 27.4}}}, {"quantity": "the gap, in eV", "methods_and_checks": [{"for": ["n = 0"], "about": "DFT in VASP at 0 K, in small ordered cells, from structures that the learned potential PET-MAD proposed. Each functional has its own relaxations, but for the hybrids and any G₀W₀, which are on the r²SCAN+rVV10 structures. Of the checks against measurements that bear on such cells, HSE06 passed 1 and missed none, as the members' records say."}, {"for": ["n = 1 in 16 formula units, Ti₁₄NdTaO₃₂", "n = 1 in 8 formula units, Ti₆NdTaO₁₆"], "about": "DFT in VASP at 0 K, in small ordered cells, from structures that the learned potential PET-MAD proposed. Each functional has its own relaxations, but for the hybrids and any G₀W₀, which are on the r²SCAN+rVV10 structures. Of the checks against measurements that bear on such cells, HSE06 passed 1 and missed none, as the members' records say. A doped cell is one arrangement in one shape of cell, either of which can decide the sign of a change."}], "members": [{"member": "n = 0", "note": "Its own record lists a doubt.", "r²SCAN+rVV10": 2.21, "PBEsol": 1.87, "LDA": 1.84, "HSE06": 3.4, "dielectric-dependent hybrid": 3.0, "G₀W₀": 3.56}, {"member": "n = 1 in 16 formula units, Ti₁₄NdTaO₃₂", "note": "Its own record lists a doubt.", "r²SCAN+rVV10": 2.23, "PBEsol": 1.92, "LDA": 1.82, "HSE06": 3.41, "dielectric-dependent hybrid": 3.11}, {"member": "n = 1 in 8 formula units, Ti₆NdTaO₁₆", "note": "As the cell repeats, its added Nd and Ta atoms form endless rows of sites under 4.7 Å apart. The rutile cell ends in another form in PBEsol than in r²SCAN+rVV10 and the LDA, so their values are for different structures, in which some distances differ by about 0.6 Å or more, even at one volume. Its own record lists a doubt.", "r²SCAN+rVV10": 2.51, "PBEsol": 2.56, "LDA": 2.04, "HSE06": 3.7, "dielectric-dependent hybrid": 3.57}], "agreement": {"margin": 0.02, "all methods": {"on_each_member's_sign": {"agree": 3, "disagree": 0}, "on_each_pair's_order": {"agree": 2, "disagree": 0, "too_close_to_tell": 1}}, "PBEsol against r²SCAN+rVV10": {"on_each_member's_sign": {"agree": 3, "disagree": 0}, "on_each_pair's_order": {"agree": 2, "disagree": 0, "too_close_to_tell": 1}, "mean_difference": -0.2, "mean_absolute_difference_as_percent_of_the_mean_size": 10.1, "mean_absolute_difference_in_changes_between_members_as_percent_of_their_mean_size": 130.0}, "LDA against r²SCAN+rVV10": {"on_each_member's_sign": {"agree": 3, "disagree": 0}, "on_each_pair's_order": {"agree": 2, "disagree": 0, "too_close_to_tell": 1}, "mean_difference": -0.417, "mean_absolute_difference_as_percent_of_the_mean_size": 18.0, "mean_absolute_difference_in_changes_between_members_as_percent_of_their_mean_size": 33.3}, "HSE06 against r²SCAN+rVV10": {"on_each_member's_sign": {"agree": 3, "disagree": 0}, "on_each_pair's_order": {"agree": 2, "disagree": 0, "too_close_to_tell": 1}, "mean_difference": 1.19, "mean_absolute_difference_as_percent_of_the_mean_size": 51.2, "mean_absolute_difference_in_changes_between_members_as_percent_of_their_mean_size": 3.3}, "dielectric-dependent hybrid against r²SCAN+rVV10": {"on_each_member's_sign": {"agree": 3, "disagree": 0}, "on_each_pair's_order": {"agree": 2, "disagree": 0, "too_close_to_tell": 1}, "mean_difference": 0.91, "mean_absolute_difference_as_percent_of_the_mean_size": 39.3, "mean_absolute_difference_in_changes_between_members_as_percent_of_their_mean_size": 90.0}}}]}